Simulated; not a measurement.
{"formula": "Nb6MoSn", "space_group": "Pm-3", "property": "orbital make-up of the electronic states", "method": {"name": "r²SCAN, with Löwdin's projections of the states", "program": "our DFT code", "known_error": "In our tests on 61 crystals, our DFT code and VASP agreed within 0.05 eV on a centre and 1 point on a share nine times in ten, but another choice of orbitals often changes a share by 10 to 60% of itself, and typically moves a centre by 0.1 eV, or by 0.3 for an early metal's d and 0.7 for a metal's p."}, "notes": ["Our DFT code projects the states on free atoms' orbitals, made orthogonal by Löwdin's method, and our own script averages over energy, so counts and shares are approximate.", "A shell's centre is the mean energy of the middle 80% of its filled states, over all its element's atoms, and its marks are the means around their 10% and 90% points. Its count includes its share of the bonds, so a formally empty shell has one too.", "Energies are from the Fermi level, and states are counted down to −17 eV. A shell may have gaps between its marks, so its centre is a mean and needn't be a level. Weight in a distant band can pull a mark far out, and the centre too.", "Densities of states are of both spins, and are converged to about 5%, except beside narrow peaks and in dips. Those at the Fermi level are averaged over about 0.1 eV, so beside a steep edge they take in its tail.", "The rest of the states lies in shells that aren't named, such as most elements' outer s, or in no orbital, as between the atoms. Most metals' empty p shells aren't projected on, so their neighbours' counts and shares take in part of that weight.", "These states are calculated without spin–orbit coupling, which would split Sn 5p."], "structure": {"cell": {"a": 5.252}, "sites": [["Nb", "6f", 0.2402, 0, 0.5], ["Mo", "1a", 0, 0, 0], ["Sn", "1b", 0.5, 0.5, 0.5]], "relaxed_in": "r²SCAN", "starting_structure": "a calculated one from the Alexandria database"}, "values": {"filled_shells": {"Nb 4d": {"electrons_per_atom": 4.3, "centre_eV": -1.96, "lower_mark_eV": -3.8, "upper_mark_eV": -0.5}, "Mo 4d": {"electrons_per_atom": 5.2, "centre_eV": -1.98, "lower_mark_eV": -3.5, "upper_mark_eV": -0.6}, "Sn 5s": {"electrons_per_atom": 1.2, "centre_eV": -8.62, "lower_mark_eV": -9.0, "upper_mark_eV": -5.5}, "Sn 5p": {"electrons_per_atom": 2.8, "centre_eV": -3.43, "lower_mark_eV": -4.9, "upper_mark_eV": -1.5}}, "states_at_the_fermi_level_per_eV_per_atom": 0.63, "mean_states_per_eV_per_atom_in_ranges_from_the_fermi_level": {"−1.5 to 0 eV": 1.13, "−0.3 to 0 eV": 0.64, "0 to 0.3 eV": 0.73, "0 to 1.5 eV": 0.78}, "shares_at_the_fermi_level_percent": {"Nb 4d": 74, "Mo 4d": 13, "Sn 5p": 2, "the rest": 11}, "states_at_the_fermi_level_per_eV_per_atom_of_its_element": {"Nb 4d": 0.62, "Mo 4d": 0.64, "Sn 5s": 0.018, "Sn 5p": 0.078}}, "ground_state": {"method": "r²SCAN", "program": "our DFT code", "energy_above_hull_meV_per_atom": 23, "magnetic_order": "none"}, "notes_on_the_results": {"notes": ["Within 1.5 eV of the Fermi level the density of states, per eV and atom and averaged over about 0.1 eV, is highest (1.67) at −0.70 eV. It stays above half of that from −2.78 to −0.48 eV, which reaches beyond those 1.5 eV. Within 1.5 eV of the Fermi level it is lowest (0.54) at +0.35 eV."]}, "run_times": {"this_property": ["Our DFT code, r²SCAN single point with density of states (8 atoms, 7×7×7 k-mesh, 13×13×13 k-mesh for the density of states): 25 s on 4 vCPUs (AMD EPYC)."]}}